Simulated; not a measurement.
{"material": "amorphous AlDyO₃ on 4H-SiC", "family": "amorphous insulators on GaN and silicon carbide", "design": {"channel": "4H-SiC", "host": "Dy", "guest": "Al", "share": 0.5, "nitrogen": 0}, "what": "one periodic stack of amorphous AlDyO₃ and 4H-SiC(0001), with two interfaces", "formula": "Al20Dy20C120H24O72Si120", "method": "Quenched from the melt with the learned potential PET-MAD, and partly relaxed in r²SCAN (our DFT code) with the channel's inner planes held. The barriers use this stack's line-up, HSE06 edges for the channel, and dielectric-dependent PBE0 edges for the vibrating glass. The channel is two mirrored halves, whose backs are capped with hydrogen and face each other across a gap.", "check_against_measurements": {"summary": "Barriers for holes were compared with 18 photoemission values from three groups, mostly of simple oxides on GaN. A change of insulator within one group's values was 0.63 eV off, against 1.03 eV for predicting no change, but among the metal oxides alone it was hardly better than predicting no change. Barriers for electrons failed the same check (1.6 eV off, no better than no change), and oxynitrides, the interface's own dipole and the other properties are unchecked.", "properties": {"barrier for holes": {"bar": "missed, with an error in a change of 0.63 eV, where 0.5 was allowed and predicting no change gives 1.03", "least_change_taken_as_resolved": "0.65 eV"}}, "failed": {"barrier for electrons": "an error in a change of 1.63 eV, against a bar of 0.50 and 1.60 for predicting no change"}}, "known_limit": "Against 12 measured cases on GaN and SiC, ten of this method's conduction edges were within about 0.8 eV, as often high as low. MgO's was about 3 eV too low, and that of an oxide of Al and Ti 1.5 eV too high. So a change in the barrier for electrons between insulators was no better than predicting none. Where our DFT code holds a lanthanide's 4f shell in the core, it uses pslibrary's PAW files with an added f projector. That projector was set by agreement with VASP, so a repeat in VASP isn't wholly independent.", "caveats": ["The learned potential treated Dy as Y. DFT has Dy with its 4f shell in the core, so the edges leave out any 4f levels.", "By our own rule, a cell is partly crystallised if its cations' strongest Bragg peak is over half a perfect crystal's. Glassy ones have 0.15 to 0.4 of it, and some lie between.", "The hybrid's gaps of these glasses can miss those of real films by about 2 eV either way. Silica's is 9.9 eV against a measured 8.9 (Afanas'ev and Stesmans, 2000), and MgO's barriers on GaN are 2.3 eV for holes and 0.1 for electrons, against a measured 1.2 and 2.8 (Supardan and colleagues, 2019)."], "against_photoemission": "This very pair wasn't compared. In the check's Al₂O₃ on 4H-SiC, the insulator's conduction edge over the channel's valence edge is 0.82 eV below one group's measured value, and the barrier for holes is 0.71 eV above one group's measured value. In the check's Al₂Hf₂O₇ on 4H-SiC, the insulator's conduction edge over the channel's valence edge is 0.24 eV below one group's measured value, and the barrier for holes is 1.01 eV above one group's measured value. This design may miss by another amount.", "quench_ps": 13.8, "partly_crystallised": false, "strongest_bragg_peak_of_the_cations": 0.246, "barriers_ev": {"electrons": 0.762, "holes": 2.405}, "r2scan_gap_at_one_k_point_ev": 2.813, "largest_force_left_ev_angstrom": 0.069, "structure_from_learned_potential": {"lattice_angstrom": [[9.228, 5.328, 0.0], [-9.228, 5.328, 0.0], [0.0, 0.0, 44.111]], "sites_fractional": [["Si", 0.998, 0.5059, 0.6209], ["Si", 0.1658, 0.8359, 0.6221], ["Si", 0.9965, 0.0055, 0.6231], ["Si", 0.1624, 0.3335, 0.6216], ["Si", 0.3304, 0.667, 0.6216], ["Si", 0.3331, 0.1704, 0.6235], ["Si", 0.5028, 0.5049, 0.6232], ["Si", 0.664, 0.8345, 0.6216], ["Si", 0.4993, 0.0038, 0.6211], ["Si", 0.6651, 0.3328, 0.6217], ["Si", 0.8322, 0.667, 0.6201], ["Si", 0.8289, 0.1698, 0.6192], ["C", 0.1658, 0.6701, 0.6069], ["C", 0.3318, 0.0028, 0.6082], ["C", 0.1652, 0.1678, 0.6082], ["C", 0.3323, 0.5001, 0.6084], ["C", 0.4977, 0.835, 0.6075], ["C", 0.4993, 0.3356, 0.6083], ["C", 0.6665, 0.6696, 0.6071], ["C", 0.8314, 0.0022, 0.6073], ["C", 0.6637, 0.1681, 0.606], ["C", 0.8302, 0.4995, 0.6067], ["C", 0.9995, 0.8385, 0.6081], ["C", 0.9984, 0.3375, 0.6069], ["Si", 0.1667, 0.6675, 0.5642], ["Si", 0.3328, 0.0005, 0.5647], ["Si", 0.1665, 0.1666, 0.5648], ["Si", 0.3332, 0.4997, 0.5648], ["Si", 0.4995, 0.8335, 0.5644], ["Si", 0.4997, 0.3337, 0.5649], ["Si", 0.6663, 0.6669, 0.5643], ["Si", 0.8332, 0.9999, 0.5642], ["Si", 0.6659, 0.1669, 0.5636], ["Si", 0.8324, 0.4995, 0.564], ["Si", 0.0001, 0.8349, 0.5646], ["Si", 0.0001, 0.3345, 0.564], ["C", 0.1667, 0.5, 0.55], ["C", 0.3333, 0.8333, 0.55], ["C", 0.1667, 1.0, 0.55], ["C", 0.3333, 0.3333, 0.55], ["C", 0.5, 0.6667, 0.55], ["C", 0.5, 0.1667, 0.55], ["C", 0.6667, 0.5, 0.55], ["C", 0.8333, 0.8333, 0.55], ["C", 0.6667, 1.0, 0.55], ["C", 0.8333, 0.3333, 0.55], ["C", 0.0, 0.6667, 0.55], ["C", 0.0, 0.1667, 0.55], ["Si", 0.1667, 0.5, 0.5071], ["Si", 0.3333, 0.8333, 0.5071], ["Si", 0.1667, 1.0, 0.5071], ["Si", 0.3333, 0.3333, 0.5071], ["Si", 0.5, 0.6667, 0.5071], ["Si", 0.5, 0.1667, 0.5071], ["Si", 0.6667, 0.5, 0.5071], ["Si", 0.8333, 0.8333, 0.5071], ["Si", 0.6667, 1.0, 0.5071], ["Si", 0.8333, 0.3333, 0.5071], ["Si", 0.0, 0.6667, 0.5071], ["Si", 0.0, 0.1667, 0.5071], ["C", 0.1667, 0.6667, 0.4928], ["C", 0.3333, 0.0, 0.4928], ["C", 0.1667, 0.1667, 0.4928], ["C", 0.3333, 0.5, 0.4928], ["C", 0.5, 0.8333, 0.4928], ["C", 0.5, 0.3333, 0.4928], ["C", 0.6667, 0.6667, 0.4928], ["C", 0.8333, 0.0, 0.4928], ["C", 0.6667, 0.1667, 0.4928], ["C", 0.8333, 0.5, 0.4928], ["C", 0.0, 0.8333, 0.4928], ["C", 0.0, 0.3333, 0.4928], ["Si", 0.1667, 0.6667, 0.45], ["Si", 0.3333, 0.0, 0.45], ["Si", 0.1667, 0.1667, 0.45], ["Si", 0.3333, 0.5, 0.45], ["Si", 0.5, 0.8333, 0.45], ["Si", 0.5, 0.3333, 0.45], ["Si", 0.6667, 0.6667, 0.45], ["Si", 0.8333, 0.0, 0.45], ["Si", 0.6667, 0.1667, 0.45], ["Si", 0.8333, 0.5, 0.45], ["Si", 0.0, 0.8333, 0.45], ["Si", 0.0, 0.3333, 0.45], ["C", 1.0, 0.5, 0.4359], ["C", 0.1667, 0.8333, 0.4359], ["C", 0.0, 0.0, 0.4359], ["C", 0.1667, 0.3333, 0.4359], ["C", 0.3333, 0.6667, 0.4359], ["C", 0.3333, 0.1667, 0.4359], ["C", 0.5, 0.5, 0.4359], ["C", 0.6667, 0.8333, 0.4359], ["C", 0.5, 1.0, 0.4359], ["C", 0.6667, 0.3333, 0.4359], ["C", 0.8333, 0.6667, 0.4359], ["C", 0.8333, 0.1667, 0.4359], ["Si", 1.0, 0.5, 0.3929], ["Si", 0.1667, 0.8333, 0.3929], ["Si", 0.0, 0.0, 0.3929], ["Si", 0.1667, 0.3333, 0.3929], ["Si", 0.3333, 0.6667, 0.3929], ["Si", 0.3333, 0.1667, 0.3929], ["Si", 0.5, 0.5, 0.3929], ["Si", 0.6667, 0.8333, 0.3929], ["Si", 0.5, 1.0, 0.3929], ["Si", 0.6667, 0.3333, 0.3929], ["Si", 0.8333, 0.6667, 0.3929], ["Si", 0.8333, 0.1667, 0.3929], ["C", 0.1667, 0.6667, 0.3786], ["C", 0.3333, 0.0, 0.3786], ["C", 0.1667, 0.1667, 0.3786], ["C", 0.3333, 0.5, 0.3786], ["C", 0.5, 0.8333, 0.3786], ["C", 0.5, 0.3333, 0.3786], ["C", 0.6667, 0.6667, 0.3786], ["C", 0.8333, 0.0, 0.3786], ["C", 0.6667, 0.1667, 0.3786], ["C", 0.8333, 0.5, 0.3786], ["C", 0.0, 0.8333, 0.3786], ["C", 0.0, 0.3333, 0.3786], ["H", 0.1667, 0.6667, 0.3544], ["H", 0.3333, 0.0, 0.3544], ["H", 0.1667, 0.1667, 0.3544], ["H", 0.3333, 0.5, 0.3544], ["H", 0.5, 0.8333, 0.3544], ["H", 0.5, 0.3333, 0.3544], ["H", 0.6667, 0.6667, 0.3544], ["H", 0.8333, 0.0, 0.3544], ["H", 0.6667, 0.1667, 0.3544], ["H", 0.8333, 0.5, 0.3544], ["H", 0.0, 0.8333, 0.3544], ["H", 0.0, 0.3333, 0.3544], ["Si", 0.0032, 0.5, 0.9981], ["Si", 0.1676, 0.8348, 0.9979], ["Si", 0.0013, 0.002, 0.0006], ["Si", 0.1669, 0.3317, 0.0021], ["Si", 0.3353, 0.6695, 0.9996], ["Si", 0.3344, 0.1703, 0.0012], ["Si", 0.4981, 0.497, 0.9999], ["Si", 0.6653, 0.8348, 0.0002], ["Si", 0.4991, 0.0012, 0.0022], ["Si", 0.6669, 0.3332, 0.0008], ["Si", 0.831, 0.6655, 0.9984], ["Si", 0.8318, 0.166, 0.9995], ["C", 0.1668, 0.6682, 0.0132], ["C", 0.3316, 0.0013, 0.0139], ["C", 0.1673, 0.166, 0.0155], ["C", 0.3339, 0.5008, 0.0143], ["C", 0.5005, 0.8346, 0.0151], ["C", 0.5009, 0.3339, 0.015], ["C", 0.665, 0.6664, 0.0131], ["C", 0.8335, 0.0001, 0.0141], ["C", 0.6674, 0.168, 0.0149], ["C", 0.8354, 0.5009, 0.013], ["C", 0.999, 0.8323, 0.0129], ["C", 0.999, 0.3327, 0.0137], ["Si", 0.1663, 0.6669, 0.0564], ["Si", 0.3325, 0.9999, 0.0571], ["Si", 0.1668, 0.1663, 0.0578], ["Si", 0.3337, 0.5005, 0.0571], ["Si", 0.5, 0.8333, 0.0575], ["Si", 0.5001, 0.3334, 0.0575], ["Si", 0.6665, 0.6667, 0.0567], ["Si", 0.8333, 0.0001, 0.057], ["Si", 0.6671, 0.1671, 0.0574], ["Si", 0.8343, 0.5006, 0.0565], ["Si", 0.9998, 0.8327, 0.0564], ["Si", 0.9995, 0.3334, 0.0569], ["C", 0.1667, 0.5, 0.0712], ["C", 0.3333, 0.8333, 0.0712], ["C", 0.1667, 1.0, 0.0712], ["C", 0.3333, 0.3333, 0.0712], ["C", 0.5, 0.6667, 0.0712], ["C", 0.5, 0.1667, 0.0712], ["C", 0.6667, 0.5, 0.0712], ["C", 0.8333, 0.8333, 0.0712], ["C", 0.6667, 1.0, 0.0712], ["C", 0.8333, 0.3333, 0.0712], ["C", 0.0, 0.6667, 0.0712], ["C", 0.0, 0.1667, 0.0712], ["Si", 0.1667, 0.5, 0.1142], ["Si", 0.3333, 0.8333, 0.1142], ["Si", 0.1667, 1.0, 0.1142], ["Si", 0.3333, 0.3333, 0.1142], ["Si", 0.5, 0.6667, 0.1142], ["Si", 0.5, 0.1667, 0.1142], ["Si", 0.6667, 0.5, 0.1142], ["Si", 0.8333, 0.8333, 0.1142], ["Si", 0.6667, 1.0, 0.1142], ["Si", 0.8333, 0.3333, 0.1142], ["Si", 0.0, 0.6667, 0.1142], ["Si", 0.0, 0.1667, 0.1142], ["C", 0.1667, 0.6667, 0.1285], ["C", 0.3333, 0.0, 0.1285], ["C", 0.1667, 0.1667, 0.1285], ["C", 0.3333, 0.5, 0.1285], ["C", 0.5, 0.8333, 0.1285], ["C", 0.5, 0.3333, 0.1285], ["C", 0.6667, 0.6667, 0.1285], ["C", 0.8333, 0.0, 0.1285], ["C", 0.6667, 0.1667, 0.1285], ["C", 0.8333, 0.5, 0.1285], ["C", 0.0, 0.8333, 0.1285], ["C", 0.0, 0.3333, 0.1285], ["Si", 0.1667, 0.6667, 0.1713], ["Si", 0.3333, 0.0, 0.1713], ["Si", 0.1667, 0.1667, 0.1713], ["Si", 0.3333, 0.5, 0.1713], ["Si", 0.5, 0.8333, 0.1713], ["Si", 0.5, 0.3333, 0.1713], ["Si", 0.6667, 0.6667, 0.1713], ["Si", 0.8333, 0.0, 0.1713], ["Si", 0.6667, 0.1667, 0.1713], ["Si", 0.8333, 0.5, 0.1713], ["Si", 0.0, 0.8333, 0.1713], ["Si", 0.0, 0.3333, 0.1713], ["C", 1.0, 0.5, 0.1854], ["C", 0.1667, 0.8333, 0.1854], ["C", 0.0, 0.0, 0.1854], ["C", 0.1667, 0.3333, 0.1854], ["C", 0.3333, 0.6667, 0.1854], ["C", 0.3333, 0.1667, 0.1854], ["C", 0.5, 0.5, 0.1854], ["C", 0.6667, 0.8333, 0.1854], ["C", 0.5, 1.0, 0.1854], ["C", 0.6667, 0.3333, 0.1854], ["C", 0.8333, 0.6667, 0.1854], ["C", 0.8333, 0.1667, 0.1854], ["Si", 1.0, 0.5, 0.2283], ["Si", 0.1667, 0.8333, 0.2283], ["Si", 0.0, 0.0, 0.2283], ["Si", 0.1667, 0.3333, 0.2283], ["Si", 0.3333, 0.6667, 0.2283], ["Si", 0.3333, 0.1667, 0.2283], ["Si", 0.5, 0.5, 0.2283], ["Si", 0.6667, 0.8333, 0.2283], ["Si", 0.5, 1.0, 0.2283], ["Si", 0.6667, 0.3333, 0.2283], ["Si", 0.8333, 0.6667, 0.2283], ["Si", 0.8333, 0.1667, 0.2283], ["C", 0.1667, 0.6667, 0.2426], ["C", 0.3333, 0.0, 0.2426], ["C", 0.1667, 0.1667, 0.2426], ["C", 0.3333, 0.5, 0.2426], ["C", 0.5, 0.8333, 0.2426], ["C", 0.5, 0.3333, 0.2426], ["C", 0.6667, 0.6667, 0.2426], ["C", 0.8333, 0.0, 0.2426], ["C", 0.6667, 0.1667, 0.2426], ["C", 0.8333, 0.5, 0.2426], ["C", 0.0, 0.8333, 0.2426], ["C", 0.0, 0.3333, 0.2426], ["H", 0.1667, 0.6667, 0.2669], ["H", 0.3333, 0.0, 0.2669], ["H", 0.1667, 0.1667, 0.2669], ["H", 0.3333, 0.5, 0.2669], ["H", 0.5, 0.8333, 0.2669], ["H", 0.5, 0.3333, 0.2669], ["H", 0.6667, 0.6667, 0.2669], ["H", 0.8333, 0.0, 0.2669], ["H", 0.6667, 0.1667, 0.2669], ["H", 0.8333, 0.5, 0.2669], ["H", 0.0, 0.8333, 0.2669], ["H", 0.0, 0.3333, 0.2669], ["O", 0.8226, 0.1725, 0.6569], ["O", 0.6119, 0.2276, 0.7165], ["O", 0.7175, 0.5562, 0.7958], ["O", 0.7025, 0.5427, 0.7156], ["O", 0.1628, 0.2672, 0.9095], ["O", 0.1695, 0.3175, 0.9651], ["Dy", 0.1504, 0.4993, 0.6908], ["Al", 0.5127, 0.3311, 0.942], ["O", 0.3098, 0.6947, 0.7203], ["O", 0.5537, 0.1433, 0.8561], ["O", 0.5776, 0.8016, 0.7847], ["O", 0.8235, 0.6642, 0.961], ["Al", 0.3934, 0.969, 0.8441], ["O", 0.0994, 0.745, 0.7706], ["O", 0.3413, 0.6706, 0.9632], ["O", 0.0571, 0.9787, 0.7893], ["O", 0.768, 0.7932, 0.8402], ["Al", 0.6555, 0.0014, 0.9474], ["O", 0.4789, 0.2021, 0.9116], ["Dy", 0.7181, 0.34, 0.8106], ["Dy", 0.617, 0.6628, 0.927], ["O", 0.2755, 0.4326, 0.7203], ["O", 0.5206, 0.5148, 0.6599], ["Al", 0.1667, 0.1689, 0.944], ["Dy", 0.6952, 0.9963, 0.8097], ["Al", 0.1954, 0.7509, 0.7372], ["O", 0.5042, 0.0014, 0.9651], ["Dy", 0.7989, 0.203, 0.7421], ["O", 0.6595, 0.8313, 0.6586], ["O", 0.1206, 0.4905, 0.8878], ["Al", 0.7823, 0.6402, 0.8327], ["O", 0.0194, 0.0184, 0.9633], ["O", 0.9767, 0.7112, 0.8294], ["O", 0.9742, 0.2808, 0.7083], ["O", 0.8137, 0.8428, 0.9042], ["O", 0.333, 0.1719, 0.6609], ["O", 0.9037, 0.3441, 0.8311], ["O", 0.3254, 0.6644, 0.6586], ["O", 0.1763, 0.2865, 0.776], ["Dy", 0.5211, 0.3615, 0.6924], ["Dy", 0.1089, 0.6678, 0.8642], ["Al", 0.9529, 0.9913, 0.7595], ["O", 0.3381, 0.1902, 0.9629], ["O", 0.0078, 0.4909, 0.9608], ["Dy", 0.9873, 0.8301, 0.9298], ["O", 0.9749, 0.6552, 0.9031], ["Al", 0.848, 0.9234, 0.8681], ["O", 0.7998, 0.2745, 0.8966], ["O", 0.294, 0.8801, 0.8776], ["O", 0.6628, 0.313, 0.6592], ["O", 0.151, 0.3199, 0.8358], ["Al", 0.971, 0.1756, 0.6772], ["Dy", 0.8374, 0.4529, 0.9263], ["O", 0.8438, 0.6625, 0.657], ["Dy", 0.0941, 0.4286, 0.7973], ["Al", 0.5209, 0.477, 0.7945], ["O", 0.1814, 0.0406, 0.9156], ["Al", 0.0968, 0.8449, 0.8021], ["O", 0.5031, 0.5455, 0.7605], ["O", 0.4603, 0.562, 0.8207], ["O", 0.0432, 0.614, 0.7145], ["O", 0.2393, 0.6119, 0.8317], ["O", 0.6277, 0.1358, 0.7835], ["Dy", 0.8705, 0.6042, 0.7486], ["O", 0.6604, 0.8457, 0.9624], ["Al", 0.195, 0.153, 0.885], ["O", 0.9897, 0.025, 0.6616], ["Dy", 0.3284, 0.4966, 0.8612], ["O", 0.1747, 0.8478, 0.9608], ["Dy", 0.7539, 0.7437, 0.6925], ["O", 0.5631, 0.7282, 0.7215], ["O", 0.8236, 0.8061, 0.7518], ["O", 0.8812, 0.4135, 0.7704], ["Dy", 0.1765, 0.0104, 0.6954], ["O", 0.683, 0.0401, 0.706], ["Al", 0.998, 0.6798, 0.6789], ["O", 0.7716, 0.0442, 0.8615], ["O", 0.4686, 0.8727, 0.8273], ["O", 0.2916, 0.6119, 0.7745], ["O", 0.4168, 0.5869, 0.9051], ["O", 0.499, 0.4801, 0.9626], ["Dy", 0.4917, 0.8393, 0.6893], ["O", 0.1334, 0.3193, 0.6588], ["Al", 0.64, 0.7319, 0.7571], ["Dy", 0.2131, 0.4965, 0.9325], ["O", 0.2953, 0.9375, 0.7283], ["O", 0.6765, 0.4599, 0.8513], ["O", 0.6573, 0.3335, 0.9634], ["O", 0.0008, 0.5277, 0.6581], ["O", 0.8106, 0.1497, 0.9627], ["Al", 0.5437, 0.3238, 0.8778], ["O", 0.155, 0.8305, 0.6598], ["O", 0.513, 0.0182, 0.6586], ["O", 0.456, 0.2879, 0.7946], ["O", 0.3424, 0.2209, 0.7266], ["O", 0.0584, 0.0891, 0.7272], ["Dy", 0.3583, 0.9742, 0.9244], ["O", 0.8567, 0.0747, 0.7728], ["O", 0.5821, 0.9845, 0.9114], ["O", 0.2647, 0.9744, 0.8194], ["O", 0.9779, 0.8016, 0.705], ["Al", 0.6653, 0.1084, 0.882], ["Dy", 0.979, 0.2695, 0.869], ["Al", 0.663, 0.1622, 0.6801], ["O", 0.3578, 0.2713, 0.8645], ["Al", 0.4064, 0.6993, 0.8068], ["O", 0.6224, 0.4605, 0.9116], ["Dy", 0.2219, 0.179, 0.8139], ["Al", 0.3789, 0.5931, 0.7409], ["O", 0.037, 0.0577, 0.863], ["Dy", 0.45, 0.1305, 0.7538], ["Al", 0.208, 0.2646, 0.7379]]}, "structure_after_r2scan": {"lattice_angstrom": [[9.228, 5.328, 0.0], [-9.228, 5.328, 0.0], [0.0, 0.0, 44.111]], "sites_fractional": [["Si", 0.9985, 0.5037, 0.6207], ["Si", 0.1661, 0.834, 0.6216], ["Si", 0.9973, 0.0038, 0.6226], ["Si", 0.1628, 0.3322, 0.6209], ["Si", 0.3306, 0.6656, 0.6216], ["Si", 0.3332, 0.1687, 0.6232], ["Si", 0.5029, 0.5026, 0.6231], ["Si", 0.6645, 0.8324, 0.6218], ["Si", 0.4997, 0.0018, 0.6211], ["Si", 0.665, 0.3309, 0.6215], ["Si", 0.8328, 0.6656, 0.6201], ["Si", 0.8293, 0.1685, 0.6191], ["C", 0.1661, 0.6684, 0.6067], ["C", 0.3324, 0.0012, 0.6082], ["C", 0.1657, 0.1667, 0.6079], ["C", 0.3326, 0.499, 0.6082], ["C", 0.4982, 0.8335, 0.6076], ["C", 0.4995, 0.334, 0.6081], ["C", 0.667, 0.668, 0.6071], ["C", 0.8314, 0.0009, 0.6074], ["C", 0.664, 0.1665, 0.606], ["C", 0.8305, 0.4981, 0.6067], ["C", 0.9997, 0.837, 0.6079], ["C", 0.9982, 0.3358, 0.6067], ["Si", 0.1667, 0.6671, 0.5642], ["Si", 0.3331, 0.0001, 0.5647], ["Si", 0.1666, 0.1663, 0.5647], ["Si", 0.3333, 0.4995, 0.5648], ["Si", 0.4996, 0.8332, 0.5645], ["Si", 0.4998, 0.3334, 0.5649], ["Si", 0.6665, 0.6666, 0.5644], ["Si", 0.8331, 0.9996, 0.5643], ["Si", 0.6659, 0.1666, 0.5637], ["Si", 0.8324, 0.4991, 0.5641], ["Si", 0.0002, 0.8347, 0.5646], ["Si", 0.9999, 0.3342, 0.564], ["C", 0.1667, 0.5, 0.55], ["C", 0.3333, 0.8333, 0.55], ["C", 0.1667, 1.0, 0.55], ["C", 0.3333, 0.3333, 0.55], ["C", 0.5, 0.6667, 0.55], ["C", 0.5, 0.1667, 0.55], ["C", 0.6667, 0.5, 0.55], ["C", 0.8333, 0.8333, 0.55], ["C", 0.6667, 1.0, 0.55], ["C", 0.8333, 0.3333, 0.55], ["C", 0.0, 0.6667, 0.55], ["C", 0.0, 0.1667, 0.55], ["Si", 0.1667, 0.5, 0.5071], ["Si", 0.3333, 0.8333, 0.5071], ["Si", 0.1667, 1.0, 0.5071], ["Si", 0.3333, 0.3333, 0.5071], ["Si", 0.5, 0.6667, 0.5071], ["Si", 0.5, 0.1667, 0.5071], ["Si", 0.6667, 0.5, 0.5071], ["Si", 0.8333, 0.8333, 0.5071], ["Si", 0.6667, 1.0, 0.5071], ["Si", 0.8333, 0.3333, 0.5071], ["Si", 0.0, 0.6667, 0.5071], ["Si", 0.0, 0.1667, 0.5071], ["C", 0.1667, 0.6667, 0.4928], ["C", 0.3333, 0.0, 0.4928], ["C", 0.1667, 0.1667, 0.4928], ["C", 0.3333, 0.5, 0.4928], ["C", 0.5, 0.8333, 0.4928], ["C", 0.5, 0.3333, 0.4928], ["C", 0.6667, 0.6667, 0.4928], ["C", 0.8333, 0.0, 0.4928], ["C", 0.6667, 0.1667, 0.4928], ["C", 0.8333, 0.5, 0.4928], ["C", 0.0, 0.8333, 0.4928], ["C", 0.0, 0.3333, 0.4928], ["Si", 0.1667, 0.6667, 0.45], ["Si", 0.3333, 0.0, 0.45], ["Si", 0.1667, 0.1667, 0.45], ["Si", 0.3333, 0.5, 0.45], ["Si", 0.5, 0.8333, 0.45], ["Si", 0.5, 0.3333, 0.45], ["Si", 0.6667, 0.6667, 0.45], ["Si", 0.8333, 0.0, 0.45], ["Si", 0.6667, 0.1667, 0.45], ["Si", 0.8333, 0.5, 0.45], ["Si", 0.0, 0.8333, 0.45], ["Si", 0.0, 0.3333, 0.45], ["C", 1.0, 0.5, 0.4359], ["C", 0.1667, 0.8333, 0.4359], ["C", 0.0, 0.0, 0.4359], ["C", 0.1667, 0.3333, 0.4359], ["C", 0.3333, 0.6667, 0.4359], ["C", 0.3333, 0.1667, 0.4359], ["C", 0.5, 0.5, 0.4359], ["C", 0.6667, 0.8333, 0.4359], ["C", 0.5, 1.0, 0.4359], ["C", 0.6667, 0.3333, 0.4359], ["C", 0.8333, 0.6667, 0.4359], ["C", 0.8333, 0.1667, 0.4359], ["Si", 1.0, 0.5, 0.3929], ["Si", 0.1667, 0.8333, 0.3929], ["Si", 0.0, 0.0, 0.3929], ["Si", 0.1667, 0.3333, 0.3929], ["Si", 0.3333, 0.6667, 0.3929], ["Si", 0.3333, 0.1667, 0.3929], ["Si", 0.5, 0.5, 0.3929], ["Si", 0.6667, 0.8333, 0.3929], ["Si", 0.5, 1.0, 0.3929], ["Si", 0.6667, 0.3333, 0.3929], ["Si", 0.8333, 0.6667, 0.3929], ["Si", 0.8333, 0.1667, 0.3929], ["C", 0.1667, 0.6667, 0.3786], ["C", 0.3333, 0.0, 0.3786], ["C", 0.1667, 0.1667, 0.3786], ["C", 0.3333, 0.5, 0.3786], ["C", 0.5, 0.8333, 0.3786], ["C", 0.5, 0.3333, 0.3786], ["C", 0.6667, 0.6667, 0.3786], ["C", 0.8333, 0.0, 0.3786], ["C", 0.6667, 0.1667, 0.3786], ["C", 0.8333, 0.5, 0.3786], ["C", 0.0, 0.8333, 0.3786], ["C", 0.0, 0.3333, 0.3786], ["H", 0.1667, 0.6667, 0.3544], ["H", 0.3333, 0.0, 0.3544], ["H", 0.1667, 0.1667, 0.3544], ["H", 0.3333, 0.5, 0.3544], ["H", 0.5, 0.8333, 0.3544], ["H", 0.5, 0.3333, 0.3544], ["H", 0.6667, 0.6667, 0.3544], ["H", 0.8333, 0.0, 0.3544], ["H", 0.6667, 0.1667, 0.3544], ["H", 0.8333, 0.5, 0.3544], ["H", 0.0, 0.8333, 0.3544], ["H", 0.0, 0.3333, 0.3544], ["Si", 0.0037, 0.4983, 0.9979], ["Si", 0.169, 0.8331, 0.998], ["Si", 0.002, 0.0004, 0.0002], ["Si", 0.1671, 0.3295, 0.0016], ["Si", 0.3356, 0.6676, 0.9991], ["Si", 0.3357, 0.1688, 0.0011], ["Si", 0.4986, 0.4951, 0.9998], ["Si", 0.666, 0.8333, 0.0003], ["Si", 0.5002, 0.9999, 0.0021], ["Si", 0.668, 0.332, 0.0007], ["Si", 0.8315, 0.6638, 0.9983], ["Si", 0.8325, 0.1647, 0.9994], ["C", 0.1676, 0.6665, 0.013], ["C", 0.3328, 0.0002, 0.0139], ["C", 0.1681, 0.1646, 0.0152], ["C", 0.3341, 0.4989, 0.0139], ["C", 0.5006, 0.8328, 0.0149], ["C", 0.5018, 0.3325, 0.0149], ["C", 0.6654, 0.6649, 0.013], ["C", 0.8346, 0.999, 0.0139], ["C", 0.6681, 0.167, 0.0149], ["C", 0.8362, 0.4997, 0.0129], ["C", 0.9998, 0.8312, 0.0127], ["C", 0.9999, 0.3313, 0.0135], ["Si", 0.1664, 0.6666, 0.0562], ["Si", 0.3327, 0.9998, 0.057], ["Si", 0.1669, 0.166, 0.0576], ["Si", 0.3336, 0.5001, 0.0569], ["Si", 0.4999, 0.8328, 0.0573], ["Si", 0.5002, 0.3331, 0.0574], ["Si", 0.6663, 0.6664, 0.0566], ["Si", 0.8335, 0.9998, 0.0569], ["Si", 0.6673, 0.167, 0.0573], ["Si", 0.8344, 0.5003, 0.0564], ["Si", 0.9998, 0.8324, 0.0563], ["Si", 0.9995, 0.333, 0.0567], ["C", 0.1667, 0.5, 0.0712], ["C", 0.3333, 0.8333, 0.0712], ["C", 0.1667, 1.0, 0.0712], ["C", 0.3333, 0.3333, 0.0712], ["C", 0.5, 0.6667, 0.0712], ["C", 0.5, 0.1667, 0.0712], ["C", 0.6667, 0.5, 0.0712], ["C", 0.8333, 0.8333, 0.0712], ["C", 0.6667, 1.0, 0.0712], ["C", 0.8333, 0.3333, 0.0712], ["C", 0.0, 0.6667, 0.0712], ["C", 0.0, 0.1667, 0.0712], ["Si", 0.1667, 0.5, 0.1142], ["Si", 0.3333, 0.8333, 0.1142], ["Si", 0.1667, 1.0, 0.1142], ["Si", 0.3333, 0.3333, 0.1142], ["Si", 0.5, 0.6667, 0.1142], ["Si", 0.5, 0.1667, 0.1142], ["Si", 0.6667, 0.5, 0.1142], ["Si", 0.8333, 0.8333, 0.1142], ["Si", 0.6667, 1.0, 0.1142], ["Si", 0.8333, 0.3333, 0.1142], ["Si", 0.0, 0.6667, 0.1142], ["Si", 0.0, 0.1667, 0.1142], ["C", 0.1667, 0.6667, 0.1285], ["C", 0.3333, 0.0, 0.1285], ["C", 0.1667, 0.1667, 0.1285], ["C", 0.3333, 0.5, 0.1285], ["C", 0.5, 0.8333, 0.1285], ["C", 0.5, 0.3333, 0.1285], ["C", 0.6667, 0.6667, 0.1285], ["C", 0.8333, 0.0, 0.1285], ["C", 0.6667, 0.1667, 0.1285], ["C", 0.8333, 0.5, 0.1285], ["C", 0.0, 0.8333, 0.1285], ["C", 0.0, 0.3333, 0.1285], ["Si", 0.1667, 0.6667, 0.1713], ["Si", 0.3333, 0.0, 0.1713], ["Si", 0.1667, 0.1667, 0.1713], ["Si", 0.3333, 0.5, 0.1713], ["Si", 0.5, 0.8333, 0.1713], ["Si", 0.5, 0.3333, 0.1713], ["Si", 0.6667, 0.6667, 0.1713], ["Si", 0.8333, 0.0, 0.1713], ["Si", 0.6667, 0.1667, 0.1713], ["Si", 0.8333, 0.5, 0.1713], ["Si", 0.0, 0.8333, 0.1713], ["Si", 0.0, 0.3333, 0.1713], ["C", 1.0, 0.5, 0.1854], ["C", 0.1667, 0.8333, 0.1854], ["C", 0.0, 0.0, 0.1854], ["C", 0.1667, 0.3333, 0.1854], ["C", 0.3333, 0.6667, 0.1854], ["C", 0.3333, 0.1667, 0.1854], ["C", 0.5, 0.5, 0.1854], ["C", 0.6667, 0.8333, 0.1854], ["C", 0.5, 1.0, 0.1854], ["C", 0.6667, 0.3333, 0.1854], ["C", 0.8333, 0.6667, 0.1854], ["C", 0.8333, 0.1667, 0.1854], ["Si", 1.0, 0.5, 0.2283], ["Si", 0.1667, 0.8333, 0.2283], ["Si", 0.0, 0.0, 0.2283], ["Si", 0.1667, 0.3333, 0.2283], ["Si", 0.3333, 0.6667, 0.2283], ["Si", 0.3333, 0.1667, 0.2283], ["Si", 0.5, 0.5, 0.2283], ["Si", 0.6667, 0.8333, 0.2283], ["Si", 0.5, 1.0, 0.2283], ["Si", 0.6667, 0.3333, 0.2283], ["Si", 0.8333, 0.6667, 0.2283], ["Si", 0.8333, 0.1667, 0.2283], ["C", 0.1667, 0.6667, 0.2426], ["C", 0.3333, 0.0, 0.2426], ["C", 0.1667, 0.1667, 0.2426], ["C", 0.3333, 0.5, 0.2426], ["C", 0.5, 0.8333, 0.2426], ["C", 0.5, 0.3333, 0.2426], ["C", 0.6667, 0.6667, 0.2426], ["C", 0.8333, 0.0, 0.2426], ["C", 0.6667, 0.1667, 0.2426], ["C", 0.8333, 0.5, 0.2426], ["C", 0.0, 0.8333, 0.2426], ["C", 0.0, 0.3333, 0.2426], ["H", 0.1667, 0.6667, 0.2669], ["H", 0.3333, 0.0, 0.2669], ["H", 0.1667, 0.1667, 0.2669], ["H", 0.3333, 0.5, 0.2669], ["H", 0.5, 0.8333, 0.2669], ["H", 0.5, 0.3333, 0.2669], ["H", 0.6667, 0.6667, 0.2669], ["H", 0.8333, 0.0, 0.2669], ["H", 0.6667, 0.1667, 0.2669], ["H", 0.8333, 0.5, 0.2669], ["H", 0.0, 0.8333, 0.2669], ["H", 0.0, 0.3333, 0.2669], ["O", 0.8244, 0.1721, 0.6569], ["O", 0.6185, 0.2257, 0.716], ["O", 0.7237, 0.5456, 0.7959], ["O", 0.7106, 0.5402, 0.7145], ["O", 0.1704, 0.2614, 0.909], ["O", 0.1697, 0.3129, 0.9646], ["Dy", 0.1552, 0.4942, 0.6907], ["Al", 0.5154, 0.3287, 0.9421], ["O", 0.3127, 0.6837, 0.7206], ["O", 0.5592, 0.1272, 0.8551], ["O", 0.5866, 0.7956, 0.786], ["O", 0.8236, 0.6611, 0.9608], ["Al", 0.3988, 0.9568, 0.8448], ["O", 0.1078, 0.7417, 0.7697], ["O", 0.3411, 0.667, 0.9626], ["O", 0.0655, 0.9702, 0.7898], ["O", 0.7768, 0.7783, 0.8412], ["Al", 0.6578, 0.9988, 0.9477], ["O", 0.485, 0.1986, 0.9116], ["Dy", 0.7216, 0.3275, 0.8095], ["Dy", 0.6172, 0.6607, 0.9277], ["O", 0.2839, 0.4248, 0.7197], ["O", 0.5204, 0.5103, 0.6596], ["Al", 0.1694, 0.1639, 0.9439], ["Dy", 0.7005, 0.9959, 0.8103], ["Al", 0.2006, 0.7455, 0.7362], ["O", 0.507, 0.0004, 0.965], ["Dy", 0.8053, 0.1942, 0.7423], ["O", 0.6606, 0.8269, 0.6589], ["O", 0.1205, 0.478, 0.8869], ["Al", 0.7896, 0.6266, 0.833], ["O", 0.021, 0.0147, 0.9628], ["O", 0.9835, 0.6945, 0.8286], ["O", 0.9817, 0.2737, 0.7084], ["O", 0.8165, 0.8344, 0.9049], ["O", 0.3331, 0.1693, 0.6604], ["O", 0.8936, 0.2982, 0.8278], ["O", 0.3258, 0.6625, 0.6585], ["O", 0.1858, 0.2783, 0.776], ["Dy", 0.5245, 0.3597, 0.6921], ["Dy", 0.1167, 0.6626, 0.8649], ["Al", 0.9604, 0.9833, 0.7603], ["O", 0.3405, 0.1874, 0.9625], ["O", 0.0083, 0.4886, 0.9605], ["Dy", 0.9896, 0.822, 0.9303], ["O", 0.9789, 0.6473, 0.9031], ["Al", 0.8507, 0.9109, 0.8686], ["O", 0.8033, 0.2674, 0.8954], ["O", 0.3011, 0.8704, 0.8787], ["O", 0.6617, 0.3095, 0.6588], ["O", 0.1561, 0.3085, 0.8357], ["Al", 0.9735, 0.1729, 0.6763], ["Dy", 0.8387, 0.4437, 0.926], ["O", 0.8461, 0.6616, 0.657], ["Dy", 0.1001, 0.4148, 0.7976], ["Al", 0.5277, 0.4685, 0.7942], ["O", 0.1849, 0.0331, 0.9156], ["Al", 0.1038, 0.8348, 0.8023], ["O", 0.5139, 0.5406, 0.7601], ["O", 0.4634, 0.5485, 0.8207], ["O", 0.0478, 0.6093, 0.7138], ["O", 0.2411, 0.5981, 0.8316], ["O", 0.6309, 0.1251, 0.7822], ["Dy", 0.8757, 0.5979, 0.7483], ["O", 0.6618, 0.8434, 0.9625], ["Al", 0.1995, 0.1442, 0.8849], ["O", 0.9918, 0.0223, 0.6611], ["Dy", 0.3297, 0.4867, 0.8614], ["O", 0.1777, 0.8455, 0.9608], ["Dy", 0.7606, 0.7439, 0.6931], ["O", 0.5693, 0.7268, 0.7223], ["O", 0.8304, 0.7989, 0.7516], ["O", 0.8837, 0.4052, 0.7698], ["Dy", 0.1823, 0.0057, 0.6949], ["O", 0.6859, 0.0366, 0.7059], ["Al", 0.0001, 0.6748, 0.6785], ["O", 0.7727, 0.0284, 0.8624], ["O", 0.4713, 0.8595, 0.8274], ["O", 0.2996, 0.6002, 0.7748], ["O", 0.4164, 0.58, 0.9054], ["O", 0.5, 0.4768, 0.9623], ["Dy", 0.4933, 0.8346, 0.6895], ["O", 0.1338, 0.3172, 0.658], ["Al", 0.6477, 0.7286, 0.7577], ["Dy", 0.2135, 0.4902, 0.9323], ["O", 0.3059, 0.9297, 0.7257], ["O", 0.6843, 0.4462, 0.8513], ["O", 0.6599, 0.3324, 0.9632], ["O", 0.0028, 0.5231, 0.6579], ["O", 0.812, 0.1488, 0.9625], ["Al", 0.5488, 0.3214, 0.8785], ["O", 0.1555, 0.8269, 0.6592], ["O", 0.5151, 0.0146, 0.6586], ["O", 0.4628, 0.2788, 0.7935], ["O", 0.3477, 0.2123, 0.7258], ["O", 0.0659, 0.0802, 0.728], ["Dy", 0.3615, 0.97, 0.9251], ["O", 0.8611, 0.0641, 0.7728], ["O", 0.5842, 0.9777, 0.9117], ["O", 0.2686, 0.9618, 0.8206], ["O", 0.9838, 0.7974, 0.7049], ["Al", 0.6691, 0.0979, 0.882], ["Dy", 0.9808, 0.2537, 0.8686], ["Al", 0.6651, 0.1596, 0.68], ["O", 0.3629, 0.2623, 0.8642], ["Al", 0.4128, 0.6886, 0.8072], ["O", 0.6237, 0.4578, 0.9112], ["Dy", 0.2323, 0.1712, 0.814], ["Al", 0.3857, 0.5849, 0.741], ["O", 0.0392, 0.0484, 0.8635], ["Dy", 0.457, 0.1221, 0.7522], ["Al", 0.2149, 0.2569, 0.7378]]}, "definitions": "The barrier for holes is the channel's valence edge less the insulator's, and that for electrons is the insulator's conduction edge less the channel's. By our own rule, the glass's valence edge passes over one filled level for every 20 anions, which in oxides usually puts it 0.2 to 0.7 eV under the highest, and with nitrogen can put it further. Its conduction edge passes over up to as many empty levels that are spread over fewer than ten atoms.", "run_times": ["r²SCAN and HSE06 on the channel's crystal in our DFT code (8 atoms): 8 s on 16 vCPUs (Intel Xeon).", "melt, quench and vibrations of the glass with PET-MAD, 6 runs (110 atoms): 908 to 1,233 s each on 4 vCPUs (Intel Xeon).", "r²SCAN relaxation of the glass in our DFT code, 6 runs (110 atoms): 151 to 735 s each on 16 vCPUs (AMD EPYC, Intel Xeon).", "levels of the glass in our DFT code, once with HSE06 and twice with dielectric-dependent PBE0, 6 runs (110 atoms): 207 to 403 s each on 16 vCPUs (AMD EPYC, Intel Xeon).", "melt and quench of the insulator on the channel with PET-MAD, 10 runs (280 atoms): 691 to 2,024 s each on 16 vCPUs (AMD EPYC, Intel Xeon).", "r²SCAN relaxation of the stack in our DFT code, 10 runs (376 atoms): 154 to 596 s each on 16 vCPUs (AMD EPYC, Intel Xeon)."]}